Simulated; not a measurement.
{"material": "amorphous SiO₂/largely crystalline HfO₂ with an oxide layer of 75% Pa and 25% B", "family": "dipole layers between amorphous silica and largely crystalline hafnia", "design": {"dopant": "B", "codopant": "Pa", "share": 75}, "added_cations_1e14_per_cm2": {"B": 1.81, "Pa": 5.44}, "method": "Learned potentials made this structure. NEP89 quenched the two films, and PET-MAD relaxed them, and then, with every mass set to 25 u, melted the middle of the stack at 5000 K, held it at 3200 K for 4.5 ps, cooled it to 1400 K in 9 ps and then to 100 K, and relaxed it. r²SCAN at 500 eV (PAW, Γ point, dipole correction) then relaxed it for up to 12 steps, towards 0.12 eV/Å. Atoms tagged 0 stayed where the potentials put them, and those tagged 2 moved as one body. The undoped stacks' and crystalline oxides' values were calculated beforehand in the DFT code, with the same PAW files. A threshold shift is the vacuum step of a blank, which is the same stack with a layer of HfO₂, less this stack's.", "check_against_measurements": "This method missed its check: for six elements, differences between mean shifts were 0.32 V off, where 0.25 was allowed and predicting no change gives 0.44. That supports a large change's direction, and not its size. The other quantities are unchecked. No measured shift was compared for B. No measured shift was compared for Pa.", "limits": "There is no silicon channel, gate metal or fixed charge, and the layer was put at the interface by hand. The potentials have no explicit long-range electrostatics. PET-MAD's energies favour large dipoles more than r²SCAN's do, so it probably exaggerates differences between layers. The slab's free faces can set its gap. The melt's height is fixed by an assumed volume for each oxide, which the added thickness mostly repeats.", "note": "This is one small glass. Its step scatters from glass to glass by 0.6 to 1.2 V, depending on the layer, so only the mean of many is a prediction. A state's shares are as the DFT code divides it among the atoms, and another division would give other shares.", "zero_of_the_shifts": "The blank only adds HfO₂ to HfO₂, which should shift nothing, yet its vacuum step lies 0.26 ± 0.05 V from that of the stack with no layer, for an unknown cause. So the zero of these shifts is unsure by about that much, and those from the blank were mostly more negative than the measured ones. This layer's mean shift is negative from the blank and positive from the stack with no layer, so the calculation doesn't show which way it moves a threshold.", "threshold_shift_of_all_cells_V": {"mean": -0.244, "standard_error": 0.064, "cells": 126, "mean_from_the_stack_with_no_layer": 0.022}, "r2SCAN": {"vacuum_step_hafnia_less_silica_eV": -0.653, "slab_gap_eV": 3.006, "highest_filled_state_shares": {"O": 0.95, "Si": 0.0, "Hf": 0.04, "Pa": 0.01, "B": 0.0}, "lowest_empty_state_shares": {"O": 0.1, "Si": 0.0, "Hf": 0.0, "Pa": 0.9, "B": 0.0}, "threshold_shift_V": 0.199, "largest_force_left_eV_per_angstrom": 0.105, "dopants": {"B": {"effective_coordination_number": 3.48, "oxygen_bond_angstrom": 1.423, "share_of_its_oxygens_on_Si": 0.57, "share_of_its_oxygens_on_Hf": 0.29}, "Pa": {"effective_coordination_number": 5.17, "oxygen_bond_angstrom": 2.157, "share_of_its_oxygens_on_Si": 0.3, "share_of_its_oxygens_on_Hf": 0.73}}, "Si_O_Si_bridges": 40, "oxygens_on_one_Si": 16, "O_O_bonds": 0}, "structure_from_the_learned_potentials": {"cell_angstrom": [10.5, 10.5, 30.0], "elements": "O O Si Si Si O O O Si O O Si O O Si O Si O Si Si O O O O O Si O Si O O O O Si O Si Si O O Si O O O O Si O O O O O O Si O O Si O O O O O O Si O Si O Si Si O O O Si Si O O O O O O O Hf O O Hf O Hf O Hf Hf O Hf O Hf Hf O O Hf O O O Hf O O O O O O Hf O O Hf O O Hf O O Hf O Hf O Hf O Hf Hf Hf O Hf O Hf O O O Hf O O O O O O O O O Hf O O Hf O O Pa O O O Pa O Pa O Pa O O O B Pa O O Pa O O O O B O O", "tags": "11100011100110011011101000011110000000100010011110101111001111101011100022111121112122111221121122212221122111211111211112212211121212112211111211111111111111111111111111", "positions_angstrom": [[5.954, 10.275, 11.346], [8.857, 9.634, 11.064], [0.426, 5.852, 11.174], [5.177, 0.056, 7.09], [10.236, 8.836, 7.476], [8.065, 0.122, 8.789], [4.316, 2.663, 12.279], [1.064, 10.452, 10.672], [9.914, 8.859, 15.504], [1.141, 4.42, 7.87], [4.697, 5.555, 5.909], [0.353, 2.86, 11.301], [9.729, 1.684, 11.176], [2.021, 5.082, 5.505], [1.091, 3.98, 6.303], [1.516, 5.819, 12.38], [5.621, 9.672, 12.835], [6.965, 6.523, 7.053], [8.628, 9.176, 9.522], [4.788, 5.175, 9.65], [1.16, 6.281, 9.755], [5.476, 10.496, 8.653], [6.608, 6.61, 12.18], [4.266, 1.364, 6.691], [8.49, 2.088, 7.06], [3.159, 6.142, 6.035], [2.283, 10.496, 5.719], [5.188, 0.525, 10.139], [10.394, 4.325, 10.857], [1.683, 2.411, 10.46], [4.775, 6.703, 10.262], [9.384, 10.019, 6.68], [2.674, 8.983, 6.233], [4.204, 9.258, 6.811], [2.622, 1.268, 6.703], [8.585, 3.684, 6.717], [8.774, 4.814, 7.897], [2.877, 6.382, 7.622], [2.113, 0.936, 9.904], [6.706, 0.15, 6.484], [2.934, 7.616, 5.351], [1.292, 8.655, 7.065], [10.287, 10.268, 13.016], [8.154, 0.487, 7.211], [1.854, 2.555, 6.125], [8.023, 7.639, 9.197], [3.25, 4.688, 9.494], [7.011, 9.183, 13.575], [5.597, 4.461, 10.836], [9.471, 7.399, 7.283], [5.664, 2.996, 11.457], [7.084, 4.106, 6.126], [4.883, 0.216, 13.822], [10.117, 0.112, 11.432], [5.768, 2.03, 10.176], [4.069, 5.985, 12.795], [10.009, 3.853, 5.87], [5.543, 4.683, 8.273], [2.291, 6.653, 14.839], [9.688, 6.802, 11.55], [7.059, 3.192, 13.992], [3.998, 8.293, 17.072], [2.656, 5.753, 13.535], [2.164, 1.002, 8.263], [5.034, 6.914, 11.889], [2.068, 5.464, 8.686], [0.762, 2.876, 12.885], [3.582, 0.506, 10.411], [5.845, 2.462, 14.774], [8.352, 6.4, 7.915], [6.032, 5.204, 6.799], [10.206, 9.215, 9.057], [9.493, 3.255, 23.004], [1.988, 10.116, 22.385], [10.223, 3.362, 19.134], [10.356, 8.284, 16.977], [3.356, 1.331, 15.771], [2.963, 8.153, 20.89], [3.43, 8.516, 22.834], [5.225, 5.517, 17.046], [7.834, 4.327, 21.008], [6.284, 7.602, 20.615], [10.072, 8.599, 24.649], [5.964, 3.685, 21.643], [2.018, 1.521, 24.31], [3.199, 1.479, 22.647], [10.216, 3.543, 14.603], [4.258, 0.308, 17.953], [5.24, 1.647, 19.071], [4.247, 3.298, 22.8], [8.805, 1.336, 22.799], [0.694, 10.407, 20.715], [0.16, 8.376, 20.469], [6.929, 4.672, 23.545], [6.084, 0.014, 21.71], [7.036, 1.049, 19.621], [9.884, 6.949, 22.763], [7.331, 7.662, 24.575], [6.055, 6.536, 23.624], [8.011, 5.682, 17.45], [9.998, 10.09, 22.509], [1.623, 3.471, 22.51], [2.099, 8.567, 24.464], [6.967, 1.973, 22.246], [10.079, 1.427, 17.396], [0.744, 6.842, 24.224], [1.842, 6.731, 22.525], [1.978, 1.546, 20.974], [3.941, 5.313, 18.806], [2.609, 4.934, 20.488], [2.011, 4.946, 24.533], [5.818, 7.592, 16.947], [7.986, 6.694, 19.802], [7.854, 3.359, 18.438], [8.933, 1.722, 19.064], [7.696, 9.065, 20.942], [8.838, 5.159, 22.765], [5.144, 3.756, 19.549], [1.236, 3.352, 20.416], [7.102, 7.472, 15.264], [1.281, 6.732, 20.457], [3.142, 5.092, 22.825], [0.63, 3.304, 24.205], [5.091, 5.609, 21.75], [8.501, 8.459, 23.17], [10.014, 1.339, 24.492], [3.595, 8.926, 18.952], [9.37, 4.936, 13.449], [9.969, 7.578, 14.513], [7.498, 10.252, 23.168], [5.239, 0.783, 15.831], [10.034, 5.13, 24.545], [2.202, 2.552, 18.624], [5.515, 8.307, 22.387], [7.515, 6.806, 22.208], [6.123, 9.486, 15.879], [4.06, 6.682, 23.885], [4.426, 10.44, 23.072], [10.474, 6.275, 18.733], [1.857, 10.077, 18.96], [8.928, 4.94, 19.344], [9.833, 1.574, 20.947], [4.76, 1.551, 21.046], [0.806, 10.189, 24.098], [2.612, 4.884, 17.376], [2.429, 7.03, 18.747], [8.998, 8.348, 18.939], [1.153, 2.306, 15.354], [9.658, 10.3, 19.214], [5.192, 9.454, 20.138], [1.612, 1.186, 17.223], [6.928, 4.749, 14.52], [8.351, 6.714, 13.323], [10.497, 4.872, 16.049], [2.874, 2.191, 13.755], [4.695, 8.398, 12.432], [7.06, 8.517, 18.2], [6.982, 2.947, 12.409], [0.86, 10.321, 13.851], [6.878, 4.185, 16.714], [5.049, 6.989, 19.101], [0.663, 9.918, 15.175], [1.296, 6.346, 16.747], [10.425, 5.098, 21.009], [2.758, 4.241, 14.161], [8.419, 2.693, 14.785], [8.463, 9.528, 15.485], [7.197, 8.961, 15.032], [2.059, 0.268, 13.436], [5.864, 2.242, 17.208]]}, "structure_after_r2SCAN": {"cell_angstrom": [10.5, 10.5, 30.0], "elements": "O O Si Si Si O O O Si O O Si O O Si O Si O Si Si O O O O O Si O Si O O O O Si O Si Si O O Si O O O O Si O O O O O O Si O O Si O O O O O O Si O Si O Si Si O O O Si Si O O O O O O O Hf O O Hf O Hf O Hf Hf O Hf O Hf Hf O O Hf O O O Hf O O O O O O Hf O O Hf O O Hf O O Hf O Hf O Hf O Hf Hf Hf O Hf O Hf O O O Hf O O O O O O O O O Hf O O Hf O O Pa O O O Pa O Pa O Pa O O O B Pa O O Pa O O O O B O O", "tags": "11100011100110011011101000011110000000100010011110101111001111101011100022111121112122111221121122212221122111211111211112212211121212112211111211111111111111111111111111", "positions_angstrom": [[5.992, 10.136, 11.322], [8.888, 9.655, 11.058], [0.462, 5.871, 11.127], [5.177, 0.056, 7.09], [10.236, 8.836, 7.476], [8.065, 0.122, 8.789], [4.603, 2.697, 12.46], [1.118, 10.429, 10.645], [10.035, 8.817, 15.411], [1.141, 4.42, 7.87], [4.697, 5.555, 5.909], [0.462, 2.824, 11.25], [9.802, 1.69, 11.09], [2.021, 5.082, 5.505], [1.091, 3.98, 6.303], [1.624, 5.995, 12.254], [5.718, 9.576, 12.84], [6.965, 6.523, 7.053], [8.631, 9.178, 9.524], [4.806, 5.14, 9.67], [1.139, 6.316, 9.695], [5.476, 10.496, 8.653], [6.663, 6.521, 12.225], [4.266, 1.364, 6.691], [8.49, 2.088, 7.06], [3.159, 6.142, 6.035], [2.283, 10.496, 5.719], [5.242, 0.474, 10.16], [10.524, 4.308, 10.863], [1.781, 2.403, 10.396], [4.807, 6.652, 10.323], [9.384, 10.019, 6.68], [2.674, 8.983, 6.233], [4.204, 9.258, 6.811], [2.622, 1.268, 6.703], [8.585, 3.684, 6.717], [8.774, 4.814, 7.897], [2.877, 6.382, 7.622], [2.17, 0.911, 9.889], [6.706, 0.15, 6.484], [2.934, 7.616, 5.351], [1.292, 8.655, 7.065], [10.371, 10.315, 12.978], [8.154, 0.487, 7.211], [1.854, 2.555, 6.125], [8.021, 7.643, 9.194], [3.25, 4.699, 9.519], [7.114, 9.088, 13.572], [5.663, 4.397, 10.81], [9.471, 7.399, 7.283], [5.87, 2.97, 11.482], [7.084, 4.106, 6.126], [5.014, 0.179, 13.806], [10.165, 0.118, 11.393], [5.875, 1.952, 10.246], [4.148, 5.852, 12.848], [10.009, 3.853, 5.87], [5.543, 4.683, 8.273], [2.369, 6.69, 14.779], [9.656, 6.737, 11.482], [7.58, 3.031, 13.899], [4.224, 8.069, 17.057], [2.66, 5.765, 13.479], [2.164, 1.002, 8.263], [5.093, 6.823, 11.946], [2.068, 5.464, 8.686], [0.958, 2.725, 12.792], [3.639, 0.517, 10.44], [6.543, 2.192, 14.824], [8.352, 6.4, 7.915], [6.032, 5.204, 6.799], [10.206, 9.215, 9.057], [9.774, 3.119, 22.929], [2.268, 9.979, 22.31], [10.49, 3.261, 19.091], [10.514, 8.158, 16.84], [3.714, 1.534, 15.651], [3.236, 8.027, 20.822], [3.71, 8.38, 22.759], [5.39, 5.35, 16.944], [8.095, 4.165, 20.849], [6.579, 7.47, 20.54], [10.352, 8.463, 24.574], [6.234, 3.536, 21.56], [2.299, 1.384, 24.235], [3.48, 1.343, 22.572], [10.7, 3.646, 14.562], [4.429, 0.192, 17.775], [5.418, 1.487, 19.019], [4.528, 3.161, 22.725], [9.085, 1.2, 22.725], [0.966, 10.276, 20.645], [0.419, 8.262, 20.409], [7.209, 4.536, 23.47], [6.351, -0.122, 21.665], [7.285, 1.041, 19.447], [10.165, 6.813, 22.688], [7.611, 7.526, 24.5], [6.336, 6.4, 23.549], [7.985, 5.621, 17.482], [10.279, 9.954, 22.434], [1.903, 3.335, 22.436], [2.38, 8.431, 24.389], [7.254, 1.828, 22.157], [10.572, 1.264, 17.464], [1.025, 6.706, 24.149], [2.122, 6.595, 22.45], [2.254, 1.404, 20.907], [4.177, 5.151, 18.763], [2.862, 4.811, 20.43], [2.291, 4.81, 24.458], [6.074, 7.405, 16.95], [8.329, 6.598, 19.806], [8.275, 3.206, 18.1], [9.232, 1.603, 18.998], [7.945, 8.962, 20.856], [9.118, 5.023, 22.69], [5.4, 3.619, 19.484], [1.505, 3.211, 20.363], [7.32, 7.371, 15.242], [1.498, 6.598, 20.433], [3.422, 4.956, 22.75], [0.91, 3.168, 24.13], [5.379, 5.467, 21.676], [8.781, 8.322, 23.095], [10.294, 1.203, 24.417], [3.834, 8.771, 18.909], [9.76, 4.987, 13.447], [10.009, 7.654, 14.302], [7.778, 10.116, 23.093], [5.512, 0.704, 15.779], [10.315, 4.994, 24.47], [2.573, 2.445, 18.61], [5.795, 8.171, 22.312], [7.789, 6.676, 22.136], [6.261, 9.344, 15.884], [4.34, 6.546, 23.81], [4.706, 10.304, 22.997], [10.672, 6.231, 18.668], [2.13, 9.959, 18.891], [9.155, 4.815, 19.211], [10.135, 1.465, 20.871], [5.042, 1.441, 20.994], [1.086, 10.053, 24.023], [2.846, 4.816, 17.314], [2.65, 6.898, 18.725], [9.265, 8.218, 18.863], [1.413, 2.137, 15.293], [9.859, 10.163, 19.184], [5.422, 9.409, 20.034], [2.041, 1.091, 17.161], [7.327, 4.577, 14.44], [8.455, 6.564, 13.306], [10.759, 4.887, 16.129], [3.016, 2.107, 13.678], [4.758, 8.301, 12.523], [7.279, 8.355, 18.233], [7.258, 2.912, 12.326], [0.95, 10.308, 13.798], [7.013, 4.041, 16.634], [5.305, 6.815, 19.063], [0.772, 9.878, 15.109], [1.581, 6.333, 16.773], [10.683, 4.976, 20.937], [2.472, 4.244, 14.074], [9.017, 2.596, 14.491], [8.58, 9.487, 15.502], [7.338, 8.865, 15.024], [2.178, 0.214, 13.397], [5.94, 2.222, 17.186]]}, "run_times": ["melt and quench of 2 cells with the learned potential PET-MAD, 64 runs (170 atoms): 2,174 to 5,826 s each on 4 vCPUs (AMD EPYC, Intel Xeon).", "r²SCAN relaxation, 128 runs (170 atoms): 224 to 2,794 s each on 16 vCPUs (AMD EPYC, Intel Xeon).", "HSE06 single point, 4 runs (170 atoms): 547 to 1,471 s each on 16 vCPUs (AMD EPYC, Intel Xeon)."]}